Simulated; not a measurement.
{"formula": "MgTe3O8", "space_group": "C2/c", "property": "refractive index and optical absorption", "method": {"name": "r²SCAN by independent particles, moved to HSE06's gap, without excitons, local fields, phonons or spin–orbit coupling", "program": "dft", "known_error": "In our tests on 54 crystals with direct gaps over 1.2 eV, it missed the refractive index measured below the gap by 3% on average, while Abbe numbers were about a quarter too high, and absorption near the edge was often only half the measured."}, "notes": ["If p, d or f levels of Te form a band edge, spin–orbit coupling mixes them, which can brighten a weak or forbidden transition, though not one that parity forbids, and can shrink the spread between polarisations.", "The onsets share the error of HSE06's gap. In our tests on 150 semiconductors to which it gave 1 to 4 eV, HSE06 missed the measured gap by 0.3 eV on average, and was up to about 1 eV too narrow in ionic ones.", "Coordinates of k are in the reciprocal axes of the conventional cell.", "The remaining notes are on the crystal's structure and ground state.", "The gap in r²SCAN is typically 20 to 30% too narrow, by our tests."], "caution": "The crystal's structure or ground state is in some doubt; see the notes after the results.", "values": {"refractive_index_at_long_wavelengths": 2.16, "electronic_permittivity": 4.68, "refractive_index_at_589_nm": 2.24, "refractive_index_at_589_nm_by_polarisation": {"along b": 2.14, "at 17° from c": 2.22, "at 43° from a": 2.34}, "birefringence_at_long_wavelengths": 0.169, "birefringence_at_589_nm": 0.197, "abbe_number": 21, "onset_of_direct_absorption_at_1_per_μm_eV": 3.7, "onset_above_band_gap_eV": 0.17, "onset_of_direct_absorption_at_10_per_μm_eV": 4.12, "direct_absorption_at_589_nm_per_μm": 0, "efficiency_of_an_ideal_solar_cell_0.5_μm_thick_by_direct_absorption_percent": 0.6}, "structure": {"cell": {"a": 12.294, "b": 5.383, "c": 10.07, "beta": 116.57}, "sites": [["Mg", "4e", 0, 0.457, 0.25], ["Te", "4a", 0, 0, 0], ["Te", "8f", 0.2199, 0.0758, 0.8608], ["O", "8f", 0.0759, 0.229, 0.6632], ["O", "8f", 0.1048, 0.1154, 0.4115], ["O", "8f", 0.1049, 0.2504, 0.1252], ["O", "8f", 0.1767, 0.3977, 0.9093]], "relaxed_in": "r²SCAN", "starting_structure": "a guess, made by putting other elements into another crystal's structure, and relaxing or resizing it with learned potentials"}, "ground_state": {"method": "r²SCAN", "program": "dft", "energy_above_hull_meV_per_atom": 50, "magnetic_order": "none"}, "notes_on_the_results": {"notes": ["Every transition is moved up by 0.73 eV, which makes the least direct gap 3.64 eV, as in HSE06. The band gap in HSE06 is 3.53 eV, and without phonons nothing is absorbed between the two.", "The transition across r²SCAN's least direct gap, at the zone-boundary point k = (1, 0, 0), is forbidden or nearly so: its Kane energy 2|p|²/m is under 0.01 eV. The first transition at that point whose mean Kane energy is 1 eV or more lies 0.10 eV higher.", "Some polarisation reaches 1 per μm at 3.66 eV, and at 3.87 eV all of them do, a spread of 0.21 eV. The first polarisation lies perpendicular to the bc plane and the last along b, 90° apart.", "Up to 11 eV, the mean ε₂, smoothed by 0.1 eV, has peaks of 2.4 at 4.4 eV and 5.8 at 7.0 eV.", "The remaining notes are on the crystal's structure and ground state.", "Learned potentials relaxed some other structures of this formula and put them higher, and DFT didn't calculate them, so one may still be lower."]}, "run_times": {"this_property": ["HSE06 single point with band energies (24 atoms, 30 k-points, bands at 6 k-points): 31 s on 16 vCPUs (AMD EPYC).", "r²SCAN single point with independent-particle optics (24 atoms, 72 k-points, 36-point k-mesh for the optics, 173 bands, k·p interpolation between the k-points): 1.9 min on 4 vCPUs (AMD EPYC).", "r²SCAN single point with independent-particle optics (24 atoms, 72 k-points, 1 k-point for the optics, 37 empty bands): 30 s on 4 vCPUs (AMD EPYC).", "Together these used 18 vCPU-minutes."]}}